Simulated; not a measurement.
{"formula": "BaP2O6", "space_group": "P2_1/c", "property": "electronic permittivity and Born charges", "method": {"name": "HSE06 perturbation theory, with the ions held, on the structure from r²SCAN", "program": "dft", "known_error": "In our tests of HSE06 on 19 crystals without moments, the electronic permittivity was typically 2% from the measured one, and at worst 35% too low."}, "notes": ["The indices and the reflectance, at normal incidence, hold well below the gap and above the vibrations, and the polarisability is by Clausius and Mossotti's relation. A single permittivity is a mean over directions, and the single index and the reflectance follow from the mean electronic permittivity. The principal indices are listed lowest first, and the birefringence is their spread.", "Tensors have x along a and y in the plane of a and b, and a Born tensor is that of the atom at its site's listed position, with a row for each direction of the field. An element's sites are numbered in the structure's order.", "The structure's stability wasn't tested in HSE06.", "The remaining notes are on the crystal's structure and ground state.", "The gap in r²SCAN is typically 20 to 30% too narrow, by our tests."], "values": {"electronic_permittivity": 2.6, "refractive_index": 1.61, "principal_refractive_indices": [1.601, 1.617, 1.622], "birefringence": 0.021, "reflectance_below_the_gap": 0.055, "electronic_polarisability_Å3_per_formula_unit": 10.5, "electronic_permittivity_tensor": [[2.56, 0, -0.01], [0, 2.63, 0], [-0.01, 0, 2.61]], "born_charges_e": [{"site": "Ba", "mean": 2.78, "tensor": [[2.69, -0.09, -0.01], [-0.07, 2.96, 0.16], [0.04, -0.02, 2.71]]}, {"site": "P1", "mean": 3.59, "tensor": [[3.4, -0.48, -0.16], [0, 3.51, 0.02], [0.07, -0.03, 3.86]]}, {"site": "P2", "mean": 3.55, "tensor": [[3.52, -0.21, 0.18], [-0.33, 3.7, -0.58], [-0.16, 0.03, 3.43]]}, {"site": "O1", "mean": -1.64, "tensor": [[-2.18, 0.02, 0.42], [0.01, -1.33, 0.08], [0.28, 0.08, -1.41]]}, {"site": "O2", "mean": -1.59, "tensor": [[-1.13, 0.13, 0.16], [0.19, -1.36, -0.33], [0.23, -0.35, -2.28]]}, {"site": "O3", "mean": -1.54, "tensor": [[-1.74, 0.56, -0.18], [0.43, -1.78, -0.02], [-0.07, 0.02, -1.11]]}, {"site": "O4", "mean": -1.85, "tensor": [[-2.13, -1.14, -0.45], [-1.18, -2.29, -0.51], [-0.42, -0.38, -1.12]]}, {"site": "O5", "mean": -1.72, "tensor": [[-1.3, 0.12, 0.05], [0.23, -1.48, 0.95], [0.04, 0.69, -2.39]]}, {"site": "O6", "mean": -1.59, "tensor": [[-1.13, -0.24, -0.02], [-0.15, -1.94, 0.37], [0, 0.52, -1.69]]}]}, "measured": ["Measured on Ba(PO3)2 (amorphous): refractive index 1.5899 (at 546.06 nm, melt-quenched glass).", "Measured on Ba(PO3)2 (amorphous): refractive index 1.585 (at 589.3 nm, melt-quenched metaphosphate glass, nominal composition).", "Measured on Ba(PO3)2 (amorphous): refractive index 1.5899 (at 546.1 nm)."], "structure": {"cell": {"a": 7.539, "b": 6.932, "c": 11.783, "beta": 124.72}, "sites": [["Ba", "4e", 0.1805, 0.0967, 0.3236], ["P", "4e", 0.2069, 0.7045, 0.5781], ["P", "4e", 0.4565, 0.6068, 0.3363], ["O", "4e", 0.0648, 0.6836, 0.6281], ["O", "4e", 0.1134, 0.7255, 0.9357], ["O", "4e", 0.2901, 0.0302, 0.8174], ["O", "4e", 0.3171, 0.0029, 0.1021], ["O", "4e", 0.4069, 0.6591, 0.1849], ["O", "4e", 0.4985, 0.7087, 0.9128]], "relaxed_in": "r²SCAN", "starting_structure": "a measured one from the Crystallography Open Database"}, "ground_state": {"method": "r²SCAN", "program": "dft", "energy_above_hull_meV_per_atom": 0, "magnetic_order": "none"}, "run_times": {"this_property": ["HSE06 single point (36 atoms, 8 k-points): 42 s on 16 vCPUs (Intel Xeon).", "HSE06 DFPT permittivity and Born charges with their ground state (36 atoms, 8 k-points, further k-points of its own for the field's response): 2.7 min on 32 vCPUs (Intel Xeon).", "Together these used 97 vCPU-minutes."]}}